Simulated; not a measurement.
{"formula": "Cs3ZnCl5", "space_group": "I4/mcm", "property": "Seebeck coefficient against doping and temperature", "of": {"carriers": "holes"}, "method": {"name": "Boltzmann equation at a constant relaxation time, on HSE06's bands with spin–orbit coupling, as our own script fitted them to its levels and r²SCAN's", "program": "The DFT code and BoltzTraP2 26.3.1", "known_error": "In our only tests with gaps over 1 eV in r²SCAN, on three oxides and TiCoSb, whose gaps reach 2.2 eV, it fell short of all 14 measured coefficients, typically by a third."}, "notes": ["BoltzTraP2 interpolated the bands from 68 k-points that symmetry leaves distinct, and misses further points near the edges by about 2 meV.", "Each mass is that of one parabolic band with as many holes and the same conductivity or Seebeck coefficient.", "The values without an axis are for grains of all orientations side by side.", "While one sign of carrier conducts, the coefficient depends on how the relaxation time changes with energy, and not on its length. The second set of values has scattering in proportion to the density of states, which in doped crystals missed measurements by more, nearly always falling short, and sometimes had the wrong sign.", "Doping only moves the Fermi level in the static crystal's bands, which is crude at 10²¹ per cm³. Phonon drag and polarons are left out, and whether the crystal can be so doped or so heated isn't calculated.", "The remaining notes are on the crystal's structure and ground state.", "The gap of a halide in r²SCAN+rVV10 is typically 25 to 35% too narrow, by our tests."], "caution": "Some of these results are doubtful; see the notes after them.", "structure": {"cell": {"a": 9.095, "c": 14.392}, "sites": [["Cs", "4a", 0, 0, 0.25], ["Cs", "8h", 0.161, 0.661, 0], ["Zn", "4b", 0, 0.5, 0.25], ["Cl", "4c", 0, 0, 0], ["Cl", "16l", 0.1423, 0.6423, 0.342]], "relaxed_in": "r²SCAN+rVV10", "starting_structure": "a measured one from the Crystallography Open Database"}, "values": {"net_doping_per_cm3": [1e+18, 1e+19, 1e+20, 1e+21], "seebeck_coefficient_microvolt_per_K": {"300 K": [762, 563, 366, 168], "600 K": [801, 602, 404, 202], "900 K": [818, 619, 420, 219]}, "seebeck_coefficient_with_scattering_by_density_of_states_microvolt_per_K": {"300 K": [695, 498, 306, 146], "600 K": [786, 588, 390, 196], "900 K": [813, 615, 416, 217]}, "seebeck_coefficient_by_axis_microvolt_per_K": {"a": {"300 K": [756, 557, 359, 160], "600 K": [789, 590, 392, 189], "900 K": [806, 608, 409, 207]}, "c": {"300 K": [846, 648, 453, 270], "600 K": [876, 678, 479, 274], "900 K": [869, 671, 472, 267]}}, "conductivity_over_relaxation_time_1e18_per_ohm_m_s": {"300 K": [0.0056, 0.056, 0.56, 5.2], "600 K": [0.0041, 0.041, 0.41, 3.8], "900 K": [0.0032, 0.032, 0.31, 2.9]}, "conductivity_over_relaxation_time_by_axis_1e18_per_ohm_m_s": {"a": {"300 K": [0.0079, 0.079, 0.78, 7.1], "600 K": [0.0053, 0.053, 0.53, 4.8], "900 K": [0.0039, 0.039, 0.38, 3.5]}, "c": {"300 K": [0.0011, 0.011, 0.11, 1.2], "600 K": [0.0017, 0.017, 0.17, 1.8], "900 K": [0.0017, 0.017, 0.17, 1.7]}}, "fermi_level_below_the_valence_band_top_eV": {"300 K": [-0.16, -0.1, -0.04, 0.03], "600 K": [-0.38, -0.27, -0.15, -0.02], "900 K": [-0.62, -0.44, -0.26, -0.07]}, "conductivity_mass_in_electron_masses": {"300 K": [5.0, 5.0, 5.1, 5.5], "600 K": [6.9, 6.9, 6.9, 7.4], "900 K": [8.9, 8.9, 9.0, 9.6]}, "seebeck_mass_in_electron_masses": {"300 K": [8.0, 8.0, 7.9, 7.2], "600 K": [5.4, 5.4, 5.3, 4.9], "900 K": [4.1, 4.1, 4.1, 3.8]}, "highest_power_factor_over_relaxation_time_1e10_W_per_m_K2_s": {"300 K": 15, "600 K": 16, "900 K": 14}, "doping_at_that_power_factor_per_cm3": {"300 K": 8e+20, "600 K": 1e+21, "900 K": 1e+21}, "seebeck_coefficient_at_that_power_factor_microvolt_per_K": {"300 K": 185, "600 K": 202, "900 K": 219}, "gap_of_these_bands_eV": 5.84}, "ground_state": {"method": "r²SCAN+rVV10", "program": "dft", "energy_above_hull_meV_per_atom": 0, "magnetic_order": "none"}, "notes_on_the_results": {"notes": ["The holes are so heavy that they may hop rather than move in bands, which the calculation assumes.", "The bands are r²SCAN's, corrected by a fit to HSE06's own levels at 34 k-points. Near the edges the fit misses a point that is left out of it by about 1 meV, on average.", "The bands have a gap of 5.84 eV, against a gap of 5.11 eV in r²SCAN with spin–orbit coupling.", "Within 0.3 eV of their top, the valence bands have maxima at Γ (one valley), at Γ (one valley, 0.03 eV lower), at the zone-boundary point k = (0.5, 0.5, 0.5) (one valley, 0.05 eV lower), at the zone-boundary point k = (0, 0, 1) (one valley, 0.10 eV lower) and further off at other points. Here k is in the reciprocal axes of the conventional cell. Valleys with a barrier of under 15 meV between them count as one.", "The highest power factor is sought among the dopings of 10¹⁷ to 10²¹ per cm³ that give the coefficient the carriers' own sign, and leave the Fermi level within 0.5 eV of the gap. At 600 and 900 K it is still rising at one of those limits."]}, "run_times": {"this_property": ["r²SCAN single point, 2 runs (18 atoms): 13 s (16 k-points) and 20 s (75 k-points) on 4 vCPUs (AMD EPYC).", "r²SCAN single point with band energies (18 atoms, 16 k-points, bands at 37 k-points): 11 s on 16 vCPUs (AMD EPYC).", "r²SCAN single point with band energies (18 atoms, 16 k-points, bands at 17 k-points): 23 s on 4 vCPUs (AMD EPYC).", "r²SCAN+SOC single point with band energies, 4 runs (18 atoms, 16 k-points): from 13 s (bands at 4 k-points) to 75 s (bands at 67 k-points) on 16 vCPUs (AMD EPYC), summing to 2.2 min.", "Gaussian-process model of a hybrid's correction to the bands, 3 runs: 1 to 2 s each on 4 vCPUs (AMD EPYC), summing to 5 s.", "HSE06+SOC single point with band energies, 3 runs (18 atoms, 2×2×2 k-mesh, light settings): from 62 s (bands at 9 k-points) to 76 s (bands at 12 k-points) on 32 vCPUs (AMD EPYC), summing to 3.5 min.", "BoltzTraP2, band interpolation and Boltzmann transport (18 atoms, 20 bands, 68 irreducible k-points): 5 s on 4 vCPUs (AMD EPYC).", "BoltzTraP2, band interpolation and search for valleys (18 atoms, 20 bands, 68 irreducible k-points): 2 s on 4 vCPUs (AMD EPYC).", "Together these used 2.6 vCPU-hours."]}}